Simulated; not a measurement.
{"formula": "BaPdCuGe2", "space_group": "I-4m2", "property": "relaxed structure and formation energy", "method": {"name": "r²SCAN", "program": "dft", "known_error": "On alloys and other crystals with few anions or none in our tests, it missed measured formation enthalpies by 0.05 eV per atom and volumes by 1.5% on average. Its competing phases and elements may have used any of our builds. Put on one zero, their energies agreed within 0.13 meV per atom in nine of ten, but about one magnetic run in fifty ended in another state."}, "notes": ["A learned potential took the relaxation's first steps, and DFT finished it. No distortion of lower symmetry was looked for, except any that an order of spins or orbitals brings, so the crystal may be unstable against one.", "The hull is built from a list of measured and predicted phases of these elements, in the same method. Most of those were relaxed by a learned potential and then loosely by DFT, which in a few left the potential's cell as it was.", "In our tests the cohesive energies of 22 transition metals missed by 0.4 eV per atom on average, and a compound carries its elements' errors in proportion.", "The states at the Fermi level are averaged over about 0.1 eV.", "The formation energy is relative to bcc Ba, fcc Pd (ferromagnetic in r²SCAN, unlike the real metal; the moments lower that metal by about 10 meV per Pd atom), fcc Cu and diamond Ge.", "Our list of phases has no other structure of this formula, so none was compared."], "values": {"formation_energy_eV_per_atom": -0.497, "energy_above_hull_meV_per_atom": 51, "cohesive_energy_eV_per_atom": 4.06, "band_gap_eV": 0.0, "states_at_fermi_level_per_eV_per_atom": 0.56, "unenhanced_sommerfeld_coefficient_mJ_per_K2_per_mol_of_atoms": 1.33, "density_g_per_cm3": 7.06, "volume_Å3_per_atom": 21.29, "magnetic_order": "none", "dimensions_of_bonding": 3, "is_polar": false, "nearest_neighbours_Å": {"Cu–Ge": 2.5, "Pd–Ge": 2.5, "Ba–Ge": 3.48}, "neighbours": {"Ba": "8 Ge at 3.48 Å, 4 Pd at 3.52 Å and 4 Cu at 3.52 Å [2 more Ge at 3.93 Å]", "Pd": "4 Ge at 2.50 Å, 4 Cu at 3.11 Å and 4 Ba at 3.52 Å", "Cu": "4 Ge at 2.50 Å, 4 Pd at 3.11 Å and 4 Ba at 3.52 Å", "Ge": "2 Pd at 2.50 Å, 2 Cu at 2.50 Å, 1 Ge at 3.13 Å and 4 Ba at 3.48 Å [1 more Ba at 3.93 Å]"}, "lowest_mixture_of_other_formulas": [{"formula": "BaPd2Ge2", "space_group": "Cmcm", "share_of_atoms": 0.4, "formation_energy_eV_per_atom": -0.717, "structure_is_from": "Alexandria"}, {"formula": "Ba2CuGe3", "space_group": "Fmmm", "share_of_atoms": 0.24, "formation_energy_eV_per_atom": -0.602, "structure_is_from": "OQMD"}, {"formula": "BaPdGe3", "space_group": "I4mm", "share_of_atoms": 0.2, "formation_energy_eV_per_atom": -0.585, "structure_is_from": "the Materials Project"}, {"formula": "Cu", "share_of_atoms": 0.16}], "energy_above_that_mixture_meV_per_atom": 51}, "structure": {"cell": {"a": 4.404, "c": 10.98}, "sites": [["Ba", "2a", 0, 0, 0], ["Pd", "2c", 0, 0.5, 0.25], ["Cu", "2d", 0, 0.5, 0.75], ["Ge", "4e", 0, 0, 0.3576]], "relaxed_in": "r²SCAN", "before_relaxation": {"source": "a calculated one from the Alexandria database", "space_group": "I-4m2", "cell": {"a": 4.485, "c": 10.738}, "sites": [["Ba", "2a", 0, 0, 0], ["Pd", "2c", 0, 0.5, 0.25], ["Cu", "2d", 0, 0.5, 0.75], ["Ge", "4e", 0, 0, 0.3626]]}}, "notes_on_the_results": {"notes": ["No lower state came from starting with parallel spins."]}, "run_times": {"relaxation_and_ground_state": ["The learned potential PET-MAD, first guess at the structure, which DFT may not use (5 atoms): 12 s on 4 vCPUs (Intel Xeon).", "r²SCAN single point, 5 runs (5 atoms): from 8 s (288 k-points, light settings) to 17 s (864 k-points) on 4 vCPUs (AMD EPYC), summing to 56 s.", "r²SCAN relaxation, 3 runs (5 atoms): from 13 s (400 k-points, 2 steps) to 32 s (864 k-points, 6 steps) on 4 vCPUs (AMD EPYC), summing to 71 s.", "r²SCAN single point with band energies (5 atoms, 400 k-points, bands at 184 k-points): 25 s on 4 vCPUs (AMD EPYC).", "Together these used 11 vCPU-minutes."]}}